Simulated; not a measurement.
{"formula": "Mn2VO9", "space_group": "P2_1", "property": "altermagnetism and spin splitting", "method": {"name": "r²SCAN+U+rVV10 (U = 1.7 eV on Mn and 1 eV on V)", "program": "dft", "known_error": "Its classing of a given order agreed with a second analysis for all 137 antiferromagnets in our tests, so it is as sure as the calculated order and structure."}, "notes": ["In the calculated order, spins are parallel out to 5.18 Å, and opposed in all of the Mn2–Mn2 pairs at 5.19 Å and in all at 5.29 Å. An element's sites are numbered as they come in the structure. The real crystal's pattern can be another.", "The remaining notes are on the crystal's structure and ground state.", "In our tests on oxides, the gap in r²SCAN with a U missed measured ones by 0.5 eV on average, and was about as often too wide as too narrow.", "r²SCAN+U+rVV10 can choose the wrong magnetic order, or give one to a crystal that really has none.", "With a U, an order of the d orbitals can distort a crystal far more than it really does."], "structure": {"cell": {"a": 5.194, "b": 8.886, "c": 7.492, "beta": 109.95}, "sites": [["Mn", "2a", 0.0064, 0, 0.4797], ["Mn", "2a", 0.2721, 0.1694, 0.0672], ["V", "2a", 0.3717, 0.5878, 0.2349], ["O", "2a", 0.0329, 0.6626, 0.6038], ["O", "2a", 0.0634, 0.6218, 0.0304], ["O", "2a", 0.1084, 0.3826, 0.6831], ["O", "2a", 0.1464, 0.4839, 0.3619], ["O", "2a", 0.3048, 0.3461, 0.0898], ["O", "2a", 0.3338, 0.9666, 0.5862], ["O", "2a", 0.4022, 0.1071, 0.9018], ["O", "2a", 0.4026, 0.0767, 0.2533], ["O", "2a", 0.4153, 0.7387, 0.3489]], "relaxed_in": "r²SCAN+U+rVV10 (U = 1.7 eV on Mn and 1 eV on V)", "starting_structure": "a guess, made by putting other elements into another crystal's structure, and relaxing or resizing it with learned potentials"}, "values": {"is_altermagnet": false, "largest_spin_moment_within_a_sphere_μB": 0.75, "best_other_order_less_best_altermagnet_meV_per_magnetic_atom": -30}, "ground_state": {"method": "r²SCAN+U+rVV10", "program": "dft", "energy_above_hull_meV_per_atom": 409, "magnetic_order": "antiferromagnetic"}, "notes_on_the_results": {"notes": ["It isn't an altermagnet, since a translation takes one spin's atoms to the other's, which makes the two spins' bands the same at every k-point. Of the orders that were searched, the best altermagnet lies 30 meV per magnetic atom higher. That compares the best order of each sort on the structure and k-points of the search's rougher runs, and so leaves out what each gains by relaxing.", "The remaining notes are on the crystal's structure and ground state.", "The crystal's relaxation began in space group Cmc2_1 with 24 atoms in the primitive cell, and didn't keep that symmetry."]}}